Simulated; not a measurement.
{"formula": "K3Na(SeO4)2", "space_group": "P-3m1", "property": "dielectric response", "method": {"name": "r²SCAN perturbation theory, at 0 K", "program": "dft", "known_error": "In our tests against measurements, in r²SCAN, electronic permittivities of main-group and closed-shell compounds were typically 4% too high (65 crystals)."}, "notes": ["The indices and the reflectance, at normal incidence, hold well below the gap and above the vibrations, and the polarisability is by Clausius and Mossotti's relation. A single permittivity is a mean over directions, and the single index and the reflectance follow from the mean electronic permittivity. The principal indices are listed lowest first, and the birefringence is their spread.", "Tensors have x along a and y in the plane of a and b, and a Born tensor is that of the atom at its site's listed position, with a row for each direction of the field. An element's sites are numbered in the structure's order.", "The listed frequencies are harmonic, at Γ and transverse, with each degenerate set given once. Stability away from Γ wasn't calculated.", "The remaining notes are on the crystal's structure and ground state.", "A measured crystal that otherwise matches it is reported with a distortion to a lower symmetry, which the calculated one lacks.", "The gap in r²SCAN is typically 20 to 30% too narrow, by our tests."], "caution": "Some of these results are doubtful; see the notes after them.", "structure": {"cell": {"a": 5.84, "c": 7.478}, "sites": [["K", "1a", 0, 0, 0], ["K", "2d", "1/3", "2/3", 0.3373], ["Na", "1b", 0, 0, 0.5], ["Se", "2d", "1/3", "2/3", 0.778], ["O", "2d", "1/3", "2/3", 0.9956], ["O", "6i", 0.181, 0.819, 0.698]], "relaxed_in": "r²SCAN", "starting_structure": "a calculated one from the Materials Project"}, "values": {"static_permittivity": null, "electronic_permittivity": 2.43, "ionic_permittivity": null, "refractive_index": 1.56, "principal_refractive_indices": [1.552, 1.552, 1.572], "birefringence": 0.02, "reflectance_below_the_gap": 0.048, "electronic_polarisability_Å3_per_formula_unit": 17.0, "static_permittivity_tensor": null, "electronic_permittivity_tensor": [[2.41, 0, 0], [0, 2.41, 0], [0, 0, 2.47]], "born_charges_e": [{"site": "K1", "mean": 1.19, "tensor": [[1.25, 0, 0], [0, 1.25, 0], [0, 0, 1.06]]}, {"site": "K2", "mean": 1.18, "tensor": [[1.12, 0, 0], [0, 1.12, 0], [0, 0, 1.31]]}, {"site": "Na", "mean": 1.29, "tensor": [[1.3, 0, 0], [0, 1.3, 0], [0, 0, 1.28]]}, {"site": "Se", "mean": 3.02, "tensor": [[2.97, 0, 0], [0, 2.97, 0], [0, 0, 3.1]]}, {"site": "O1", "mean": -1.27, "tensor": [[-0.94, 0, 0], [0, -0.94, 0], [0, 0, -1.94]]}, {"site": "O2", "mean": -1.39, "tensor": [[-1.67, 0.33, -0.29], [0.33, -1.28, 0.17], [-0.26, 0.15, -1.22]]}], "infrared_active_frequencies_cm-1": [37, 109, 125, 131, 164, 193, 215, 323, 396, 401, 851, 858, 920], "permittivity_that_each_adds": null, "other_optical_frequencies_cm-1": [58, 88, 104, 106, 106, 132, 168, 329, 404, 433, 850, 855, 928], "highest_polar_longitudinal_frequency_cm-1": 963}, "ground_state": {"method": "r²SCAN", "program": "dft", "energy_above_hull_meV_per_atom": 0, "magnetic_order": "none"}, "notes_on_the_results": {"notes": ["The static permittivity is too unsure to count as a result. It rests on a polar vibration so soft, at 37 cm⁻¹, that a small error in the forces would change it by more than a fifth. As calculated, the static permittivity would be 11.1 in the plane of a and b and 5.32 along c, with a mean of 9.15. The polar vibrations' mean frequency, weighted by what each adds and taken over inverse squares, is only roughly 52 cm⁻¹.", "The lowest optical vibration's kinetic energy is 61% O and 37% K, and the highest one's 78% O and 22% Se.", "The structure's symmetry forbids piezoelectricity."]}, "run_times": {"this_property": ["r²SCAN DFPT Γ-point phonons, permittivity and Born charges with their ground state (14 atoms, 48 k-points, further k-points of its own for the field's response): 23 s on 16 vCPUs (AMD EPYC)."]}}